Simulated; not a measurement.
{"formula": "C4H4O2", "space_group": "P-1", "property": "refractive index and optical absorption", "method": {"name": "r²SCAN+rVV10 by independent particles, moved to HSE06's gap, without excitons, local fields, phonons or spin–orbit coupling", "program": "dft", "known_error": "In our tests on three crystals of molecules or rare-gas atoms the refractive index was 6 to 9% too high, partly because their relaxed cells are denser than the measured ones."}, "notes": ["Local fields, which are strong in a molecule or a molecular ion, would lower the index most along its bonds, and can halve the birefringence, though they hardly changed a carbonate's.", "The onsets rest on HSE06's gap, which is too narrow in such crystals, and leave out excitons, which lower a real edge and so take back much of that error, or reverse it. In our two tests, that gap lay 0.3 and 0.4 eV above the measured edge of absorption.", "Coordinates of k are in the reciprocal axes of the conventional cell.", "The remaining notes are on the crystal's structure and ground state.", "In a crystal of molecules, the gap in r²SCAN+rVV10 was typically 35 to 45% narrower than by G₀W₀ in our tests."], "caution": "The crystal's structure or ground state is in some doubt; see the notes after the results.", "values": {"refractive_index_at_long_wavelengths": 1.7, "electronic_permittivity": 2.88, "refractive_index_at_589_nm": 1.73, "refractive_index_at_589_nm_by_polarisation": {"at 25° from b": 1.46, "at 22° from c": 1.61, "at 49° from a": 2.06}, "birefringence_at_long_wavelengths": 0.553, "birefringence_at_589_nm": 0.607, "abbe_number": 29, "onset_of_direct_absorption_at_1_per_μm_eV": 5.31, "onset_above_band_gap_eV": 0.15, "onset_of_direct_absorption_at_10_per_μm_eV": 5.52, "direct_absorption_at_589_nm_per_μm": 0, "efficiency_of_an_ideal_solar_cell_0.5_μm_thick_by_direct_absorption_percent": 0.0}, "structure": {"cell": {"a": 4.863, "b": 6.68, "c": 6.885, "alpha": 112.47, "beta": 97.81, "gamma": 105.69}, "sites": [["C", "2i", 0.0938, 0.4402, 0.2383], ["C", "2i", 0.1912, 0.7428, 0.8568], ["C", "2i", 0.3324, 0.5948, 0.3151], ["C", "2i", 0.3831, 0.2277, 0.6017], ["H", "2i", 0.0427, 0.0943, 0.6833], ["H", "2i", 0.1796, 0.8966, 0.9857], ["H", "2i", 0.2756, 0.7885, 0.7346], ["H", "2i", 0.3508, 0.6871, 0.9312], ["O", "2i", 0.2478, 0.2186, 0.7525], ["O", "2i", 0.2754, 0.0955, 0.405]], "relaxed_in": "r²SCAN+rVV10", "starting_structure": "a measured one from the Crystallography Open Database"}, "ground_state": {"method": "r²SCAN+rVV10", "program": "dft", "energy_above_hull_meV_per_atom": 358, "magnetic_order": "none"}, "notes_on_the_results": {"notes": ["Every transition is moved up by 1.05 eV, which makes the least direct gap 5.29 eV, as in HSE06. The band gap in HSE06 is 5.15 eV, and without phonons nothing is absorbed between the two.", "The transition across r²SCAN+rVV10's least direct gap, at a point near k = (0.1, −0.39, 0.39), is weak: its Kane energy 2|p|²/m is 0.01 eV, as a mean over polarisations. The first transition at that point whose mean Kane energy is 1 eV or more lies 0.45 eV higher.", "Some polarisation reaches 1 per μm at 5.29 eV, and at 5.57 eV all of them do, a spread of 0.27 eV. The first polarisation lies at 32° from a and the last at 44° from a, 74° apart.", "Up to 12 eV, the mean ε₂, smoothed by 0.1 eV, has 5 peaks, of which the lowest in energy and the most prominent are 6.6 at 5.8 eV, 4.7 at 7.5 eV, 2.1 at 8.5 eV and 1.8 at 11.6 eV.", "The remaining notes are on the crystal's structure and ground state.", "Its volume ends 9% smaller than in the measured structure from which it began. The calculation leaves out thermal and zero-point expansion.", "Another structure of this formula, in space group P2_12_12_1, made of separate C₆H₆O₃ molecules, lies 154 meV per atom below the crystal."]}, "run_times": {"this_property": ["HSE06 single point with band energies (20 atoms, 36 k-points, bands at 9 k-points): 15 s on 16 vCPUs (AMD EPYC).", "r²SCAN+rVV10 single point with independent-particle optics (20 atoms, 96 k-points, 24-point k-mesh for the optics, 80 bands, k·p interpolation between the k-points): 14 s on 16 vCPUs (AMD EPYC).", "r²SCAN+rVV10 single point with independent-particle optics (20 atoms, 96 k-points, 1 k-point for the optics, 31 empty bands): 12 s on 16 vCPUs (AMD EPYC).", "Together these used 11 vCPU-minutes."]}}